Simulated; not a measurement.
{"formula": "InP", "space_group": "F-43m", "property": "point defect", "of": {"defect": "interstitial Au"}, "method": {"name": "DD-RSH-CAM supercell at one k-point, with the atoms relaxed from where r²SCAN+rVV10 left them after a search in PBEsol, and corrected for its size, with r²SCAN+rVV10's changes of energy in a larger supercell of 128 atoms", "program": "VASP 6.6.1, with our DFT code for the band gap and the permittivities, and pydefect 0.10.1 for the correction", "known_error": "Only four levels of V to Ni in semiconductors were checked, which were 0.5 eV from measured ones on average and up to 1.2; those tests had no larger supercell, no relaxation in the hybrid and no 4d or 5d guest. This method failed a later check on impurities of many sorts, though it would have passed without the cases in Ge. It missed 6 of 24 measured levels, and we allowed at most a fifth. With each missed one put at a band edge, it was off by 19% of the gap on average, and a guess of mid-gap by 28%. That leaves out 82 more, which it hadn't settled or hadn't been run for. Of the 17 in hosts other than Ge it missed 3, and was off by 14%, against that guess's 25%."}, "notes": ["Charges from +3 to −1 were calculated, in a supercell of 54 atoms whose images lie 12.5 Å apart. There, at one mean-value k-point, away from Γ, VASP relaxed 13 defect structures with PBEsol, and then, with r²SCAN+rVV10, the best at each charge that the defect held. A relaxation stops, often at its first step in the second functional, once it is predicted to gain under 4 meV more in the first or 8 meV in the second, and that gain is counted. One that runs out of steps may have up to 50 meV left. The size correction (after Kumagai and Oba) uses a static permittivity of 12.5.", "Where Au has a partly filled d or f shell, its levels are less sure, since its starting structures and spins come from semilocal functionals, and a hybrid too can misplace such a shell.", "Only its likeliest places were calculated, so a lower one may have been missed. Only the nearest neighbours are listed, so longer bonds may be left out.", "A shallow level's depth isn't the hybrid's own, since the model takes its mass and permittivity from the study in r²SCAN.", "Spin–orbit coupling is left out, though it is strong in the 5d shell of Au, so any level or spin that involves that shell is less sure."], "caution": "The crystal's structure or ground state is in some doubt; see the notes after the results.", "values": {"host_band_gap_eV": 1.46, "stable_charges": [1, 0], "transition_levels": [{"charges": "+1/0", "above_valence_band_eV": 1.46, "below_conduction_band_eV": 0.0, "kind": "shallow donor"}]}, "structure": {"cell": {"a": 5.886}, "sites": [["In", "4a", 0, 0, 0], ["P", "4c", 0.25, 0.25, 0.25]], "relaxed_in": "r²SCAN+rVV10", "starting_structure": "a measured one from the Crystallography Open Database"}, "ground_state": {"method": "r²SCAN+rVV10", "program": "our DFT code", "energy_above_hull_meV_per_atom": 0, "magnetic_order": "none"}, "notes_on_the_results": {"notes": ["VASP then relaxed the perfect cell and three of the defect's structures in DD-RSH-CAM, on the same lattice but without dispersion forces. The perfect cell's atoms hardly moved. The valence-band top is the perfect cell's highest level, moved by r²SCAN's step from its k-point to the true top, and the gap of 1.5 eV is DD-RSH-CAM's by our DFT code. DD-RSH-CAM's share of exact exchange falls from 100% at short range to 10% at long range, which is the inverse of the crystal's electronic permittivity, and is half way between at 0.4 Å.", "With r²SCAN+rVV10, VASP also relaxed the states that are stable or nearly so in a larger supercell, of 128 atoms whose images lie 16.6 Å apart, and corrected them likewise. That changed their energies by +0.05 eV at +1 and −0.04 eV at 0. DD-RSH-CAM wasn't run in that cell, and its energies at those charges are given the same changes.", "As the Fermi level rises through the gap, the defect's charge goes from +1 to 0. (+1/0) is shallow: no deeper state of its electron was found, and a hydrogen-like model with a calculated band mass of 0.097 free-electron masses binds it by under 0.01 eV. No negative state was found to be stable in the gap.", "Counting from the valence-band top, the study from r²SCAN+rVV10's energies, in HSE06's gap of 1.4 eV, has (+1/0) shallow, under 0.01 eV from the conduction-band bottom by a hydrogen-like model.", "At a charge of +1, it has 3 P at 2.49 Å and 3 In at 2.73 to 2.76 Å.", "The defect's own relaxation in DD-RSH-CAM gained 0.00 eV at +1, 0.01 eV at 0 and 0.00 eV at −1.", "The functionals r²SCAN+rVV10, HSE06 and DD-RSH-CAM agree that this defect can turn positive (a donor level), and that it is stable at a charge of +1 and 0. A level counts here however deep it is, and needn't dope the crystal. The one level that can be compared is (+1/0): r²SCAN+rVV10, HSE06 and DD-RSH-CAM make it shallow by the same hydrogen-like model, and differ by 1% of the gap. These results aren't independent: each hybrid starts from r²SCAN+rVV10's structures and spins and tries no other charge, and r²SCAN+rVV10 takes HSE06's band edges.", "Across a series of dopants between the atoms in this crystal, r²SCAN+rVV10, HSE06 and DD-RSH-CAM agree on the trend of the levels that all three give as values. Among 13 dopants, 31 pairs of those levels have the same charges and lie at least 5% of the gap apart in some functional, and all three put 31 of these pairs in the same order. That leaves out any level that one of them doesn't settle, on which they may agree less. On whether a dopant can turn positive, negative, both or neither anywhere in the gap, they agree for 12 of the 13 whose stable charges all three give.", "The remaining notes are on the crystal's structure and ground state.", "At its size, the gap in r²SCAN+rVV10 is typically 20 to 40% too narrow, by our tests, and can be under half the real one."]}, "run_times": {"this_property": ["Our DFT code, r²SCAN DFPT permittivity and Born charges with their ground state (2 atoms, 432 k-points, 2,000-point k-mesh for the density and further k-points of its own for the field's response): 9 s on 4 vCPUs (Intel Xeon).", "Our DFT code, RPA@r²SCAN dielectric matrix at one q-point with its ground state (2 atoms, 2×2×2 k-mesh, 458 empty bands, 150 eV screening cutoff): 2 s on 4 vCPUs (AMD EPYC).", "Our DFT code, DD-RSH-CAM single point (2 atoms, 7×7×7 k-mesh): 8 s on 16 vCPUs (AMD EPYC).", "Our DFT code, DD-RSH-CAM's screened stand-in single point with band energies (2 atoms, 7×7×7 k-mesh, bands at 2 k-points): 17 s on 16 vCPUs (AMD EPYC).", "Our DFT code, r²SCAN single point, 2 runs (2 atoms): 2 s (6×6×6 k-mesh) and 3 s (9×9×9 k-mesh) on 4 vCPUs (Intel Xeon).", "Our DFT code, r²SCAN single point with band energies, 3 runs (2 atoms): from 4 s (7×7×7 k-mesh, bands at 4 k-points) to 7 s (6×6×6 k-mesh, bands at 45 k-points) on 4 vCPUs, summing to 17 s.", "Our DFT code, HSE06 single point with band energies (2 atoms, 7×7×7 k-mesh, bands at 2 k-points): 11 s on 16 vCPUs (AMD EPYC).", "Our DFT code, r²SCAN DFPT Γ-point phonons, permittivity and Born charges with their ground state (2 atoms, 432 k-points, 2,000-point k-mesh for the density and further k-points of its own for the field's response): 14 s on 4 vCPUs (AMD EPYC).", "pydefect, finite-size charge corrections, 21 runs: 1 to 3 s each on 4 vCPUs, summing to 42 s.", "Its runs, timed or not, include those on the perfect crystal, and the semilocal search for the defect's structures."]}}